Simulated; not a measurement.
{"fragment": "SiHF2", "formula": "SiHF2", "face": "W(110)", "about": "Part of a network of reactions for the thermal atomic layer deposition of W on itself. The slab was cut from the crystal at rev-vdW-DF2's lattice (a = 3.172 Å), and is 6.7 Å thick, with its lowest 50% of atoms held. In rev-vdW-DF2's tests of this slab with Cl, CO and an adatom, a finer k-mesh than the energies' moved an energy of adsorption by up to 0.04 eV (2.1%), a wider cell (where the site was the same) by 0.010 eV (0.5%), and more held layers by 0.02 eV (0.8%), where the percentages are of those energies' mean size.", "method": "Plane-wave PAW DFT. rev-vdW-DF2 made the structures and vibrations, from starts that learned potentials proposed, and r²SCAN+rVV10, optB88-vdW and RPBE are single points on those structures. optB88-vdW is close kin to rev-vdW-DF2, so their agreement shows little, and RPBE has no dispersion, so it binds large fragments too weakly. A star marks what is adsorbed. Each fragment is alone in its cell on a clean face, where a film that grows is crowded and rough. Energies are electronic, with no zero-point energy unless they say so. The slab is W64, with its lowest 32 atoms held, in a cell of 1.14 nm² by 22.5 Å, with a dipole correction. Its k-mesh is 3×3 for structures and 3×3 for energies, which are extrapolated from a Gaussian smearing of 0.2 eV. Each energy had a search for lower electronic states. rev-vdW-DF2's also tested for a magnet, and the other methods have spin only where it found one. Free molecules and solids were relaxed in rev-vdW-DF2 too, in cells and meshes of their own, and each method has one cutoff for them and the slab. Atoms count as bonded within 1.22 times the sum of their covalent radii plus 0.1 Å, and hollows of different stacking aren't told apart. Wavenumbers are with the slab held still, so by the reduced mass the stretch of a bond to one of its atoms is too low, by up to about half where that atom is much the lighter.", "search": "The learned potential PET-MAD relaxed 112 starts, which were made by docking it at random sites. It then tried 64 changes to the lowest. Another learned potential relaxed 144 more starts. DFT relaxed 4 of the proposed structures.", "known_errors": ["Against 9 binding energies of H, O and small molecules on Ru, Rh and Ir, derived from measurements, the mean absolute error was 0.33 eV (29% of the mean size) in rev-vdW-DF2, 0.49 (43%) in r²SCAN+rVV10, 0.33 (29%) in optB88-vdW and 0.29 (25%) in RPBE. In rev-vdW-DF2, all of them were too strong. RPBE's error is mostly that of NH₃ and two alkanes, which it binds too weakly or not at all. In rev-vdW-DF2, 7 differences between them of over 0.2 eV (0.61 on average) were 25% off, and 100% had the right sign. So rev-vdW-DF2 missed our pass mark (0.2 eV and 25%, with differences under 50% off and 85% right in sign). Trends between faces are barely tested. No measured case had a halogen, a precursor or a large ligand, or was on Mo or a compound.", "A random 75 early fragments were searched again, about three times as hard and from another seed. In rev-vdW-DF2 that found a state over 0.1 eV lower (3% of a mean formation energy) in 6 of them, by at most 0.8 eV. The larger ones among them had had about 50 to 65 starts on PET-MAD, where later ones have 112."], "first_starts_that_became_something_else_on_PET-MAD": {"SiF2* + H*": 6, "SiHF* + F*": 6, "SiF* + F* + H*": 1}, "formation_energy_eV": {"reaction": "2 HF(g) + SiH4(g) → SiHF2* + 2.5 H2(g)", "rev-vdW-DF2": -4.18, "r²SCAN+rVV10": -4.64, "optB88-vdW": -4.17, "RPBE": -3.39, "range": "1.25 eV, 31% of their mean size (0.47 eV without RPBE)", "signs": "agree"}, "in_rev-vdW-DF2": {"bonded": "F to 1 W; Si to 4 W; H to 1 W", "bonds_to_the_slab_Å": {"F1–W(s)": [2.44], "Si2–W(s)": [2.5, 2.58, 2.81, 3.19], "H3–W(s)": [1.83]}, "own_bonds_Å": {"F1–Si2": 1.7, "Si2–H3": 1.7, "Si2–F4": 1.61}, "bader_charge_e": -0.59, "bader_charges_e": {"F1": -0.85, "Si2": 1.67, "H3": -0.55, "F4": -0.85}, "work_function_eV": {"clean": 5.02, "with_it": 5.37}, "d_band_centre_of_the_bonded_atoms_when_clean_eV": 0.0, "largest_move_of_a_slab_atom_Å": 0.08, "wavenumbers_cm-1": "67 111 144 171 197 257 347 504 630 847 1158 1590", "poses_and_their_eV_above_it_on_the_structures_mesh": [["F to 1 W; Si to 4 W; H to 1 W", 0.0], ["Si to 4 W; H to 1 W", 0.01], ["Si to 3 W; H to 1 W", 0.02], ["Si to 3 W; H to 1 W; F to 1 W", 0.02]], "structure_Å": "F1 0.00 0.00 2.46; Si2 1.38 -0.86 1.97; H3 0.51 -2.32 1.87; F4 2.03 -1.19 3.41; W(s) -0.33 0.27 0.05; W(s) 0.63 -2.39 0.04; W(s) 3.40 -2.37 0.02; W(s) 2.49 0.24 0.02"}, "run_times": ["a search for a fragment's poses with the learned potential PET-MAD (68 atoms): 550 s on 16 vCPUs (Intel Xeon).", "relaxations with a learned potential, and not DFT (68 atoms): 14 s on one shared H100.", "rev-vdW-DF2 relaxation of a slab, 5 runs (64 to 68 atoms): 78 to 300 s each on 16 vCPUs (AMD EPYC, Intel Xeon).", "rev-vdW-DF2 single point on a slab, with a search for lower electronic states, 4 runs (64 to 68 atoms): 35 to 741 s each on 16 vCPUs (AMD EPYC, Intel Xeon).", "r²SCAN+rVV10 single point on a slab, with a search for lower electronic states, 2 runs (64 to 68 atoms): 196 to 249 s each on 16 vCPUs (Intel Xeon).", "optB88-vdW single point on a slab, with a search for lower electronic states, 2 runs (64 to 68 atoms): 75 to 93 s each on 16 vCPUs (AMD EPYC, Intel Xeon).", "RPBE single point on a slab, with a search for lower electronic states, 2 runs (64 to 68 atoms): 36 to 67 s each on 16 vCPUs (AMD EPYC, Intel Xeon).", "rev-vdW-DF2 force constants of an adsorbate by finite differences in the DFT code (68 atoms): 518 s on 16 vCPUs (AMD EPYC)."]}